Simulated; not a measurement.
{"material": "amorphous Zr₀.₈Hf₀.₂O₂ on Ga₂AsSb", "family": "amorphous insulators on silicon, germanium and other cubic channels", "design": {"channel": "Ga2AsSb", "host": "Zr", "guest": "Hf", "share": 0.2, "nitrogen": 0}, "what": "one periodic stack of amorphous Zr₀.₈Hf₀.₂O₂ and Ga₂AsSb(001), with two interfaces", "formula": "Ga48Hf9Zr36As20O102Sb20", "method": "A stack is periodic, with two abrupt interfaces on Ga₂AsSb(001), and has no native oxide, interlayer, hydrogen or fixed charge. Both of the channel's faces end in Ga. The insulator has just enough extra anions to take the electrons of the faces' cut bonds. The channel is an unstrained, ordered cell of eight atoms, and not a random alloy. The insulator was melted and quenched between the faces by the learned potential PET-MAD, with every mass set to 25 u, under restraints that keep the channel whole, its back bonds free of anions, the anions apart and the film unpolarised. Then r²SCAN relaxed it for up to about eight steps at one k-point, with the channel's inner planes held, and lined up the two sides by the potentials at their atoms. The insulator's edges are medians over 6 cells of the glass alone, which PET-MAD quenched and r²SCAN relaxed. They are from PBE0 with 1/ε∞ of exact exchange, in one snapshot of PET-MAD's zero-point and 300 K vibrations. The channel's edges are HSE06's at r²SCAN's lattice, with the valence edge raised as spin–orbit coupling raises r²SCAN's. The code is our DFT code, but for the channel's lattice and spin–orbit shift and the glass's ε∞, which are VASP's.", "check_against_measurements": {"summary": "This method failed its check, against internal photoemission from one group on 12 channels and photoemission from seven groups on silicon. Between channels, a change in the insulator's conduction edge over the channel's valence edge was 0.68 eV off (root mean square), where 0.5 was allowed and predicting no change gives 0.70. A change of insulator was 0.69 eV off for electrons, against 0.64, and 0.87 for holes, against 0.92. Without silica, both were about twice as far off as predicting no change. Against internal photoemission, the conduction edges of insulators other than silica lay 0.5 eV too low on silicon, on average, and 0.5 eV too high on germanium. Barriers for holes were 0.7 eV too high on average, and Al₂O₃'s and HfO₂'s on silicon 0.9 to 2.3 eV too high. Nine of the alloy channels weren't compared, SiGe among them. The channel's gap, which the barrier for electrons subtracts, is unchecked, as are the density, the permittivity and the bonds.", "properties": {}}, "caveats": ["The potential feels no long-range field, and it sets where the ions near the interface end up, and so the interface's dipole. Melting eight pairs again in r²SCAN moved their mean barriers by up to 0.7 eV, and the standard errors leave that out.", "A stack has a gap if r²SCAN gives it over 0.3 eV at its one k-point. The others are averaged in, and the mean is unsound if they are the majority.", "By our own rule, a cell is partly crystallised if its cations' strongest Bragg peak is over half a perfect crystal's. Glassy ones have 0.15 to 0.4 of it, and some lie between.", "The hybrid's gaps of these glasses can miss those of real films by about 2 eV either way. Silica's is 9.9 eV against a measured 8.9 (Afanas'ev and Stesmans, 2000)."], "this_stack": {"electron_barrier_ev": 1.818, "hole_barrier_ev": 3.302, "r2scan_gap_at_one_k_point_ev": 1.322}, "mean_of_all_stacks": {"electron_barrier_ev": 1.904, "hole_barrier_ev": 3.216, "percent_with_a_gap": 100.0}, "partly_crystallised": false, "strongest_bragg_peak_of_the_cations": 0.24, "mean_atom_of_the_channel_faces": {"bonds_to_insulator_anions": 1.938, "bonds_to_insulator_cations": 0.125, "bonds_along_the_face": 0.0, "share_with_under_four_bonds": 0.062}, "largest_force_left_ev_angstrom": 0.061, "quench_ps": 13.8, "structure_from_learned_potential": {"lattice_angstrom": [[11.814, 0.0, 0.0], [0.0, 11.814, 0.0], [0.0, 0.0, 31.316]], "sites_fractional": [["Ga", 0.9714, 0.946, 0.4744], ["Ga", 0.2318, 0.2463, 0.4645], ["Ga", 0.9746, 0.4773, 0.4717], ["Ga", 0.2661, 0.7738, 0.4653], ["Ga", 0.4675, 0.9793, 0.4711], ["Ga", 0.7674, 0.2829, 0.475], ["Ga", 0.5755, 0.5306, 0.477], ["Ga", 0.7517, 0.756, 0.4658], ["As", 0.111, 0.3711, 0.4236], ["Sb", 0.3733, 0.1261, 0.42], ["As", 0.1235, 0.8761, 0.423], ["Sb", 0.386, 0.6106, 0.4313], ["As", 0.6362, 0.3803, 0.4245], ["Sb", 0.8745, 0.1192, 0.4319], ["As", 0.62, 0.8819, 0.426], ["Sb", 0.8811, 0.6246, 0.4207], ["Ga", 0.0032, 0.2399, 0.3779], ["Ga", 0.2367, 0.0005, 0.3752], ["Ga", 0.0141, 0.7497, 0.3759], ["Ga", 0.2418, 0.4997, 0.3798], ["Ga", 0.5142, 0.2552, 0.3774], ["Ga", 0.7384, 0.0038, 0.3795], ["Ga", 0.5062, 0.746, 0.3802], ["Ga", 0.7436, 0.5033, 0.3757], ["As", 0.125, 0.125, 0.3301], ["Sb", 0.375, 0.375, 0.3301], ["As", 0.125, 0.625, 0.3301], ["Sb", 0.375, 0.875, 0.3301], ["As", 0.625, 0.125, 0.3301], ["Sb", 0.875, 0.375, 0.3301], ["As", 0.625, 0.625, 0.3301], ["Sb", 0.875, 0.875, 0.3301], ["Ga", 0.0087, 0.0, 0.2829], ["Ga", 0.2413, 0.25, 0.2829], ["Ga", 0.0087, 0.5, 0.2829], ["Ga", 0.2413, 0.75, 0.2829], ["Ga", 0.5087, 0.0, 0.2829], ["Ga", 0.7413, 0.25, 0.2829], ["Ga", 0.5087, 0.5, 0.2829], ["Ga", 0.7413, 0.75, 0.2829], ["As", 0.125, 0.375, 0.2358], ["Sb", 0.375, 0.125, 0.2358], ["As", 0.125, 0.875, 0.2358], ["Sb", 0.375, 0.625, 0.2358], ["As", 0.625, 0.375, 0.2358], ["Sb", 0.875, 0.125, 0.2358], ["As", 0.625, 0.875, 0.2358], ["Sb", 0.875, 0.625, 0.2358], ["Ga", 0.0087, 0.25, 0.1886], ["Ga", 0.2413, 0.0, 0.1886], ["Ga", 0.0087, 0.75, 0.1886], ["Ga", 0.2413, 0.5, 0.1886], ["Ga", 0.5087, 0.25, 0.1886], ["Ga", 0.7413, 0.0, 0.1886], ["Ga", 0.5087, 0.75, 0.1886], ["Ga", 0.7413, 0.5, 0.1886], ["As", 0.125, 0.125, 0.1415], ["Sb", 0.375, 0.375, 0.1415], ["As", 0.125, 0.625, 0.1415], ["Sb", 0.375, 0.875, 0.1415], ["As", 0.625, 0.125, 0.1415], ["Sb", 0.875, 0.375, 0.1415], ["As", 0.625, 0.625, 0.1415], ["Sb", 0.875, 0.875, 0.1415], ["Ga", 0.0106, 0.002, 0.0926], ["Ga", 0.2442, 0.2473, 0.0927], ["Ga", 0.014, 0.5041, 0.0933], ["Ga", 0.2415, 0.7451, 0.0917], ["Ga", 0.5052, 0.0107, 0.0929], ["Ga", 0.7439, 0.2431, 0.0937], ["Ga", 0.5017, 0.5103, 0.0948], ["Ga", 0.7455, 0.7456, 0.0947], ["As", 0.137, 0.3819, 0.0465], ["Sb", 0.3803, 0.138, 0.0402], ["As", 0.1278, 0.8758, 0.0454], ["Sb", 0.3812, 0.632, 0.0396], ["As", 0.6219, 0.3801, 0.0553], ["Sb", 0.886, 0.13, 0.0419], ["As", 0.635, 0.8827, 0.0519], ["Sb", 0.8903, 0.6382, 0.0445], ["Ga", 0.9933, 0.2972, 0.9992], ["Ga", 0.2636, 0.9798, 0.9988], ["Ga", 0.9959, 0.7867, 0.9912], ["Ga", 0.2807, 0.4689, 0.9933], ["Ga", 0.51, 0.2928, 0.9974], ["Ga", 0.772, 0.9703, 0.0021], ["Ga", 0.5032, 0.798, 0.0023], ["Ga", 0.7594, 0.4852, 0.0138], ["O", 0.7956, 0.8897, 0.6943], ["O", 0.3618, 0.277, 0.5922], ["O", 0.9258, 0.463, 0.679], ["O", 0.1953, 0.5051, 0.9436], ["O", 0.1452, 0.5059, 0.6108], ["O", 0.4611, 0.3497, 0.8305], ["O", 0.9482, 0.623, 0.8047], ["O", 0.4336, 0.7961, 0.8573], ["O", 0.9174, 0.9148, 0.8049], ["O", 0.2327, 0.4725, 0.6888], ["O", 0.8548, 0.3688, 0.9886], ["Zr", 0.1626, 0.5989, 0.5525], ["Zr", 0.9264, 0.5706, 0.6196], ["O", 0.7595, 0.2407, 0.7076], ["O", 0.0026, 0.6742, 0.5742], ["Zr", 0.7477, 0.4129, 0.5569], ["O", 0.2297, 0.7179, 0.8528], ["Zr", 0.8032, 0.8907, 0.9082], ["O", 0.4743, 0.4518, 0.742], ["O", 0.5789, 0.584, 0.626], ["O", 0.9938, 0.1425, 0.7942], ["O", 0.78, 0.5875, 0.581], ["O", 0.8532, 0.4076, 0.4991], ["Zr", 0.2871, 0.8727, 0.8223], ["O", 0.5872, 0.6423, 0.714], ["Zr", 0.1347, 0.6184, 0.8089], ["O", 0.2553, 0.3279, 0.8791], ["Zr", 0.49, 0.5327, 0.679], ["Zr", 0.469, 0.5659, 0.5734], ["O", 0.0592, 0.7501, 0.9395], ["O", 0.5497, 0.5978, 0.8035], ["O", 0.8231, 0.6915, 0.6539], ["Zr", 0.6233, 0.1265, 0.9149], ["Zr", 0.9426, 0.8348, 0.6782], ["O", 0.606, 0.3849, 0.8925], ["O", 0.4951, 0.7304, 0.566], ["O", 0.763, 0.2119, 0.8903], ["O", 0.7363, 0.4835, 0.8213], ["O", 0.4016, 0.2469, 0.7391], ["O", 0.7345, 1.0, 0.8622], ["Zr", 0.1313, 0.2206, 0.8188], ["Zr", 0.8716, 0.1104, 0.8475], ["O", 0.067, 0.1571, 0.8748], ["O", 0.093, 0.551, 0.7469], ["O", 0.3069, 0.7512, 0.9349], ["O", 0.997, 0.2419, 0.7196], ["O", 0.8003, 0.7671, 0.8653], ["O", 0.9385, 0.9828, 0.893], ["O", 0.9109, 0.4224, 0.761], ["O", 0.2594, 0.9627, 0.567], ["O", 0.4563, 0.3527, 0.6623], ["Zr", 0.3601, 0.3791, 0.7811], ["O", 0.025, 0.8813, 0.6202], ["O", 0.0317, 0.6572, 0.6699], ["O", 0.5123, 1.0, 0.897], ["Zr", 0.4204, 0.3867, 0.8976], ["Zr", 0.9342, 0.5935, 0.7298], ["O", 0.2006, 0.8143, 0.6833], ["O", 0.2309, 0.731, 0.6019], ["Zr", 0.9438, 0.8357, 0.5604], ["Hf", 0.3472, 0.8237, 0.7223], ["O", 0.7743, 0.6523, 0.7524], ["O", 0.2125, 0.7453, 0.5203], ["Hf", 0.388, 0.0826, 0.7553], ["O", 0.1702, 0.015, 0.9539], ["Zr", 0.3455, 0.8149, 0.5579], ["Zr", 0.6471, 0.5207, 0.7623], ["O", 0.2579, 0.9513, 0.7614], ["O", 0.298, 0.1618, 0.8098], ["Zr", 0.4049, 0.1092, 0.8622], ["Zr", 0.7563, 0.3762, 0.9331], ["Hf", 0.5233, 0.2431, 0.6192], ["O", 0.3619, 0.6677, 0.693], ["O", 0.7862, 0.8379, 0.5798], ["O", 0.7089, 0.0037, 0.9484], ["O", 0.7036, 0.2701, 0.5274], ["O", 0.3673, 0.0128, 0.6959], ["Zr", 0.6924, 0.7228, 0.6096], ["Zr", 0.2649, 0.384, 0.6327], ["Zr", 0.6581, 0.3165, 0.8377], ["Zr", 0.8323, 0.7706, 0.8034], ["O", 0.5621, 0.1041, 0.7535], ["O", 0.378, 0.8813, 0.6261], ["Hf", 0.1835, 0.662, 0.9144], ["O", 0.8887, 0.4319, 0.8958], ["O", 0.3648, 0.5318, 0.6273], ["Zr", 0.6622, 0.7963, 0.7155], ["Zr", 0.1151, 0.0067, 0.896], ["O", 0.6889, 0.8584, 0.7796], ["Hf", 0.4346, 0.8536, 0.9183], ["O", 0.5795, 0.1556, 0.8437], ["O", 0.0901, 0.5562, 0.8699], ["O", 0.6529, 0.3336, 0.7727], ["O", 0.4536, 0.208, 0.9096], ["Zr", 0.8584, 0.2487, 0.7601], ["O", 0.5623, 0.7839, 0.9477], ["Zr", 0.4967, 0.9754, 0.6547], ["Zr", 0.9018, 0.4621, 0.833], ["O", 0.3806, 0.8607, 0.4929], ["Zr", 0.8194, 0.3222, 0.6543], ["O", 0.2338, 0.2053, 0.5186], ["O", 0.8655, 0.864, 0.9715], ["O", 0.7741, 0.1085, 0.7913], ["O", 0.1468, 0.2875, 0.6641], ["Zr", 0.2138, 0.64, 0.6595], ["O", 0.8834, 0.4075, 0.5993], ["O", 0.4499, 0.0727, 0.5175], ["O", 0.3995, 0.9135, 0.9817], ["O", 0.0251, 0.9868, 0.7062], ["O", 0.6128, 0.8388, 0.6488], ["O", 0.3641, 0.7568, 0.7799], ["O", 0.6783, 0.3219, 0.612], ["O", 0.3933, 0.5469, 0.8839], ["O", 0.8712, 0.8282, 0.4943], ["Zr", 0.3348, 0.1173, 0.5576], ["Hf", 0.411, 0.6415, 0.8314], ["Zr", 0.6297, 0.0158, 0.8025], ["O", 0.403, 0.3861, 0.967], ["O", 0.0197, 0.959, 0.5291], ["O", 0.1308, 0.9595, 0.8304], ["O", 0.5109, 0.8758, 0.7181], ["O", 0.6481, 0.4327, 0.6967], ["O", 0.3243, 0.5487, 0.5428], ["O", 0.174, 0.0753, 0.6362], ["O", 0.6928, 0.5061, 0.9614], ["O", 0.6614, 0.6512, 0.4908], ["Hf", 0.1084, 0.3934, 0.9007], ["O", 0.4439, 0.9921, 0.8093], ["Hf", 0.199, 0.9145, 0.6294], ["O", 0.2949, 0.9804, 0.8802], ["O", 0.9136, 0.1896, 0.6391], ["Zr", 0.0972, 0.3881, 0.7185], ["O", 0.079, 0.5177, 0.5102], ["O", 0.0543, 0.364, 0.8363], ["Zr", 0.0586, 0.9191, 0.7701], ["O", 0.6321, 0.2458, 0.9626], ["O", 0.1405, 0.7763, 0.7841], ["O", 0.9589, 0.7742, 0.7392], ["O", 0.5791, 0.4755, 0.5359], ["Hf", 0.0464, 0.1383, 0.6702], ["O", 0.5654, 0.1534, 0.6697], ["O", 0.1887, 0.3272, 0.7668], ["O", 0.8395, 0.289, 0.8248], ["O", 0.2887, 0.5329, 0.801], ["O", 0.4729, 0.0843, 0.6022], ["Zr", 0.5709, 0.2804, 0.7177], ["O", 0.0568, 0.2985, 0.9469]]}, "structure_after_r2scan": {"lattice_angstrom": [[11.814, 0.0, 0.0], [0.0, 11.814, 0.0], [0.0, 0.0, 31.316]], "sites_fractional": [["Ga", 0.964, 0.9468, 0.4757], ["Ga", 0.2244, 0.2369, 0.465], ["Ga", 0.9732, 0.4705, 0.4731], ["Ga", 0.2471, 0.7721, 0.4691], ["Ga", 0.4543, 0.9681, 0.475], ["Ga", 0.7634, 0.2831, 0.4727], ["Ga", 0.5619, 0.5317, 0.4752], ["Ga", 0.7463, 0.7498, 0.4659], ["As", 0.1082, 0.3666, 0.4241], ["Sb", 0.3741, 0.1225, 0.4223], ["As", 0.1171, 0.8789, 0.4236], ["Sb", 0.3746, 0.6148, 0.4327], ["As", 0.6321, 0.3831, 0.4237], ["Sb", 0.8701, 0.118, 0.4321], ["As", 0.6139, 0.8785, 0.4282], ["Sb", 0.8817, 0.6217, 0.4224], ["Ga", 0.0006, 0.2367, 0.3776], ["Ga", 0.2365, 0.001, 0.3759], ["Ga", 0.0119, 0.7479, 0.3762], ["Ga", 0.2397, 0.4974, 0.38], ["Ga", 0.5127, 0.2534, 0.3776], ["Ga", 0.7341, 0.0008, 0.3801], ["Ga", 0.5029, 0.7443, 0.3806], ["Ga", 0.7441, 0.5036, 0.3757], ["As", 0.125, 0.125, 0.3301], ["Sb", 0.375, 0.375, 0.3301], ["As", 0.125, 0.625, 0.3301], ["Sb", 0.375, 0.875, 0.3301], ["As", 0.625, 0.125, 0.3301], ["Sb", 0.875, 0.375, 0.3301], ["As", 0.625, 0.625, 0.3301], ["Sb", 0.875, 0.875, 0.3301], ["Ga", 0.0087, 0.0, 0.2829], ["Ga", 0.2413, 0.25, 0.2829], ["Ga", 0.0087, 0.5, 0.2829], ["Ga", 0.2413, 0.75, 0.2829], ["Ga", 0.5087, 0.0, 0.2829], ["Ga", 0.7413, 0.25, 0.2829], ["Ga", 0.5087, 0.5, 0.2829], ["Ga", 0.7413, 0.75, 0.2829], ["As", 0.125, 0.375, 0.2358], ["Sb", 0.375, 0.125, 0.2358], ["As", 0.125, 0.875, 0.2358], ["Sb", 0.375, 0.625, 0.2358], ["As", 0.625, 0.375, 0.2358], ["Sb", 0.875, 0.125, 0.2358], ["As", 0.625, 0.875, 0.2358], ["Sb", 0.875, 0.625, 0.2358], ["Ga", 0.0087, 0.25, 0.1886], ["Ga", 0.2413, 0.0, 0.1886], ["Ga", 0.0087, 0.75, 0.1886], ["Ga", 0.2413, 0.5, 0.1886], ["Ga", 0.5087, 0.25, 0.1886], ["Ga", 0.7413, 0.0, 0.1886], ["Ga", 0.5087, 0.75, 0.1886], ["Ga", 0.7413, 0.5, 0.1886], ["As", 0.125, 0.125, 0.1415], ["Sb", 0.375, 0.375, 0.1415], ["As", 0.125, 0.625, 0.1415], ["Sb", 0.375, 0.875, 0.1415], ["As", 0.625, 0.125, 0.1415], ["Sb", 0.875, 0.375, 0.1415], ["As", 0.625, 0.625, 0.1415], ["Sb", 0.875, 0.875, 0.1415], ["Ga", 0.0104, 0.0012, 0.093], ["Ga", 0.2429, 0.2469, 0.0929], ["Ga", 0.0133, 0.5047, 0.0929], ["Ga", 0.2421, 0.7419, 0.0923], ["Ga", 0.5053, 0.0098, 0.0933], ["Ga", 0.7446, 0.2412, 0.0942], ["Ga", 0.5019, 0.5091, 0.0953], ["Ga", 0.7468, 0.7445, 0.0944], ["As", 0.1326, 0.3787, 0.0464], ["Sb", 0.3769, 0.1333, 0.0407], ["As", 0.1253, 0.8706, 0.047], ["Sb", 0.3799, 0.6276, 0.0398], ["As", 0.6201, 0.3759, 0.0562], ["Sb", 0.8831, 0.1256, 0.0416], ["As", 0.6324, 0.8798, 0.0519], ["Sb", 0.889, 0.6358, 0.0425], ["Ga", 0.9865, 0.2932, 0.9993], ["Ga", 0.2618, 0.9712, 0.001], ["Ga", 0.9954, 0.7877, 0.9902], ["Ga", 0.2763, 0.4657, 0.9945], ["Ga", 0.5046, 0.2881, 0.9993], ["Ga", 0.7673, 0.967, 0.0019], ["Ga", 0.5012, 0.7918, 0.0029], ["Ga", 0.756, 0.4811, 0.0143], ["O", 0.7814, 0.8848, 0.699], ["O", 0.3379, 0.2651, 0.5921], ["O", 0.8799, 0.4675, 0.6793], ["O", 0.1876, 0.5029, 0.9458], ["O", 0.1446, 0.5005, 0.6107], ["O", 0.4559, 0.3446, 0.8314], ["O", 0.9382, 0.6059, 0.8049], ["O", 0.4269, 0.7828, 0.8578], ["O", 0.9049, 0.9004, 0.8049], ["O", 0.2204, 0.4609, 0.69], ["O", 0.8478, 0.3638, 0.9884], ["Zr", 0.141, 0.6055, 0.5545], ["Zr", 0.8904, 0.5721, 0.6203], ["O", 0.7492, 0.2316, 0.7104], ["O", 0.982, 0.6654, 0.5749], ["Zr", 0.7286, 0.407, 0.554], ["O", 0.2217, 0.705, 0.8531], ["Zr", 0.7993, 0.8834, 0.9084], ["O", 0.4619, 0.4417, 0.7413], ["O", 0.5657, 0.5829, 0.6287], ["O", 0.9834, 0.1226, 0.8025], ["O", 0.7533, 0.5898, 0.5802], ["O", 0.8464, 0.4062, 0.4997], ["Zr", 0.2775, 0.8596, 0.8229], ["O", 0.5742, 0.627, 0.7141], ["Zr", 0.1252, 0.6066, 0.8087], ["O", 0.2586, 0.3323, 0.8797], ["Zr", 0.4729, 0.5203, 0.6787], ["Zr", 0.4678, 0.564, 0.5757], ["O", 0.0562, 0.7592, 0.9365], ["O", 0.5423, 0.5869, 0.8043], ["O", 0.7993, 0.6972, 0.6531], ["Zr", 0.6111, 0.1167, 0.9153], ["Zr", 0.9249, 0.8281, 0.6795], ["O", 0.5982, 0.3771, 0.8922], ["O", 0.505, 0.7334, 0.5712], ["O", 0.7496, 0.2015, 0.8901], ["O", 0.7291, 0.4693, 0.8179], ["O", 0.3894, 0.2343, 0.7412], ["O", 0.7179, 0.9852, 0.8623], ["Zr", 0.1245, 0.2016, 0.822], ["Zr", 0.8471, 0.0986, 0.8468], ["O", 0.1264, 0.1426, 0.881], ["O", 0.085, 0.5415, 0.7462], ["O", 0.3015, 0.7346, 0.9366], ["O", 0.0032, 0.214, 0.7266], ["O", 0.7977, 0.7591, 0.866], ["O", 0.9285, 0.989, 0.8922], ["O", 0.9203, 0.3999, 0.7593], ["O", 0.2424, 0.9425, 0.5695], ["O", 0.4338, 0.3362, 0.6636], ["Zr", 0.3529, 0.3692, 0.7829], ["O", 0.0066, 0.8735, 0.6216], ["O", 0.0105, 0.6468, 0.6708], ["O", 0.5003, 0.9898, 0.8991], ["Zr", 0.4179, 0.3817, 0.8997], ["Zr", 0.9234, 0.5823, 0.7298], ["O", 0.1832, 0.8034, 0.6857], ["O", 0.2046, 0.7267, 0.6063], ["Zr", 0.9317, 0.8348, 0.5596], ["Hf", 0.3328, 0.8096, 0.7222], ["O", 0.7633, 0.6371, 0.752], ["O", 0.1739, 0.752, 0.5212], ["Hf", 0.3758, 0.0694, 0.7569], ["O", 0.163, 0.9955, 0.9569], ["Zr", 0.3366, 0.794, 0.5613], ["Zr", 0.6323, 0.5093, 0.762], ["O", 0.2456, 0.9393, 0.7627], ["O", 0.2927, 0.15, 0.8112], ["Zr", 0.3899, 0.0945, 0.865], ["Zr", 0.7421, 0.3684, 0.9345], ["Hf", 0.4995, 0.233, 0.6188], ["O", 0.3452, 0.6542, 0.6923], ["O", 0.7738, 0.842, 0.5787], ["O", 0.7022, 0.9967, 0.9483], ["O", 0.6933, 0.2659, 0.5241], ["O", 0.3524, 0.0026, 0.6973], ["Zr", 0.6684, 0.7324, 0.6045], ["Zr", 0.2497, 0.372, 0.6339], ["Zr", 0.6431, 0.3059, 0.8367], ["Zr", 0.8206, 0.7569, 0.8031], ["O", 0.5482, 0.0883, 0.7533], ["O", 0.364, 0.8651, 0.6288], ["Hf", 0.1748, 0.6558, 0.9142], ["O", 0.8614, 0.4288, 0.8941], ["O", 0.3606, 0.5123, 0.6246], ["Zr", 0.6492, 0.7839, 0.7142], ["Zr", 0.1112, 0.9858, 0.8988], ["O", 0.6748, 0.8426, 0.7802], ["Hf", 0.4268, 0.8397, 0.9191], ["O", 0.5654, 0.1434, 0.844], ["O", 0.0834, 0.5421, 0.87], ["O", 0.6305, 0.3246, 0.7725], ["O", 0.4429, 0.1985, 0.9102], ["Zr", 0.8537, 0.2293, 0.7593], ["O", 0.5581, 0.7754, 0.9482], ["Zr", 0.4797, 0.967, 0.6558], ["Zr", 0.8917, 0.445, 0.8331], ["O", 0.3705, 0.8463, 0.498], ["Zr", 0.7825, 0.3275, 0.6551], ["O", 0.2098, 0.1867, 0.5179], ["O", 0.8633, 0.8629, 0.9714], ["O", 0.7589, 0.0926, 0.7901], ["O", 0.1279, 0.2793, 0.6661], ["Zr", 0.1911, 0.629, 0.6615], ["O", 0.8534, 0.4074, 0.6004], ["O", 0.4275, 0.0609, 0.521], ["O", 0.3944, 0.9026, 0.9824], ["O", 0.0106, 0.9758, 0.7069], ["O", 0.6018, 0.8388, 0.6501], ["O", 0.3521, 0.7437, 0.7801], ["O", 0.6498, 0.3166, 0.6081], ["O", 0.3906, 0.541, 0.8854], ["O", 0.8657, 0.8254, 0.4947], ["Zr", 0.3069, 0.1014, 0.5591], ["Hf", 0.4028, 0.6306, 0.8319], ["Zr", 0.6148, 0.9995, 0.8024], ["O", 0.3978, 0.3814, 0.9684], ["O", 0.0039, 0.9637, 0.5315], ["O", 0.1205, 0.9396, 0.8324], ["O", 0.4958, 0.8613, 0.719], ["O", 0.6339, 0.4096, 0.6919], ["O", 0.324, 0.6158, 0.5484], ["O", 0.1536, 0.0668, 0.6347], ["O", 0.6793, 0.4969, 0.9634], ["O", 0.6543, 0.6458, 0.4914], ["Hf", 0.1118, 0.3849, 0.9015], ["O", 0.4316, 0.9782, 0.811], ["Hf", 0.1811, 0.9034, 0.6305], ["O", 0.2884, 0.956, 0.8826], ["O", 0.8938, 0.1982, 0.6447], ["Zr", 0.0904, 0.3714, 0.7236], ["O", 0.0801, 0.5065, 0.5121], ["O", 0.0382, 0.3368, 0.8433], ["Zr", 0.0472, 0.9053, 0.7708], ["O", 0.6219, 0.237, 0.9632], ["O", 0.1297, 0.7622, 0.7841], ["O", 0.9454, 0.7623, 0.7404], ["O", 0.5598, 0.4704, 0.534], ["Hf", 0.0281, 0.1323, 0.6698], ["O", 0.5553, 0.144, 0.6685], ["O", 0.1817, 0.3188, 0.772], ["O", 0.8242, 0.2748, 0.8225], ["O", 0.2805, 0.5225, 0.8021], ["O", 0.4453, 0.0742, 0.6049], ["Zr", 0.5552, 0.2641, 0.7178], ["O", 0.049, 0.2941, 0.9467]]}, "definitions": "The barrier for holes is the channel's valence edge less the insulator's, and that for electrons is the insulator's conduction edge less the channel's. By our own rule, the glass's valence edge passes over one filled level for every 20 anions, which in oxides usually puts it 0.2 to 0.7 eV under the highest, and with nitrogen can put it further. Its conduction edge passes over up to as many empty levels that are spread over fewer than ten atoms.", "run_times": ["r²SCAN and HSE06 on the channel's crystal in our DFT code (8 atoms): 91 s on 16 vCPUs (AMD EPYC).", "melt, quench and vibrations of the glass with PET-MAD, 6 runs (105 atoms): 776 to 2,480 s each on 4 vCPUs (AMD EPYC, Intel Xeon).", "r²SCAN relaxation of the glass in our DFT code, 6 runs (105 atoms): 126 to 591 s each on 16 vCPUs (AMD EPYC, Intel Xeon).", "levels of the glass in our DFT code, once with HSE06 and twice with dielectric-dependent PBE0, 6 runs (105 atoms): 230 to 538 s each on 16 vCPUs (AMD EPYC, Intel Xeon).", "melt and quench of the insulator on the channel with PET-MAD, 10 runs (235 atoms): 645 to 1,316 s each on 16 vCPUs (AMD EPYC, Intel Xeon).", "r²SCAN relaxation of the stack in our DFT code, 10 runs (235 atoms): 306 to 740 s each on 16 vCPUs (AMD EPYC, Intel Xeon)."]}